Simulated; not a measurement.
{"formula": "BaZrO3", "space_group": "Pm-3m", "property": "the optical frequencies, with the atoms that move in each", "method": {"name": "lattice dynamics at Γ, starting from the crystal as relaxed in PBE+D3", "program": "our DFT code", "run_in": "PBE+D3", "as_run": ["Our DFT code calculated the vibrations at Γ by perturbation theory in PBE+D3, for the relaxed crystal."], "in_general": "The harmonic frequencies at the zone centre of the primitive cell are calculated in the ground state's own method and magnetic order, for a metal or an insulator. They leave out the longitudinal shift, anharmonicity and the rest of the zone, so they can't show that a crystal is stable. Against 15 or more crystals' measurements, r²SCAN's and HSE06's highest frequency was typically 2 or 3% off, more if soft. Our DFT code gives the force constants, or VASP the forces on displaced atoms, from which our own scripts take them. The scripts impose the crystal's symmetry and the acoustic sum rule, and find the modes."}, "notes": ["Our DFT code calculated the vibrations at Γ by perturbation theory in PBE+D3, for the relaxed crystal."], "values": {"lowest_optical_vibration_at_Γ_in_cm⁻¹": 94, "highest_vibration_at_Γ_without_the_longitudinal_shift_in_cm⁻¹": 492}, "structure": {"cell": {"a": 4.203}, "sites": [["Ba", "1a", 0, 0, 0], ["Zr", "1b", 0.5, 0.5, 0.5], ["O", "3c", 0, 0.5, 0.5]], "relaxed_in": "PBE+D3", "starting_structure": "a measured one from the Crystallography Open Database"}, "notes_on_the_results": {"notes": ["Optical vibrations at Γ in cm⁻¹, each with the element that has the largest share of its kinetic energy: 94 (×3, 47% O), 183 (×3, 100% O), 186 (×3, 56% Zr), 492 (×3, 99% O). In a polar crystal these are the transverse frequencies.", "Each element's frequency in cm⁻¹, if one of its atoms moved in every primitive cell, all in step, with the other atoms held, as a root mean square over sites and directions: Ba 81, Zr 153 and O 311. The root mean square of all the frequencies at Γ, with the three acoustic ones as zero, is 253 cm⁻¹."]}, "run_times": {"this_calculation": ["Our DFT code, PBE+D3 DFPT Γ-point phonons with their ground state (5 atoms, 128 k-points): 10 s on 4 vCPUs (Intel Xeon)."]}}